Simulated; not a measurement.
{"film": "amorphous In–Ga–Zn oxide (In:Ga:Zn = 1:4:1)", "defect": "one H in an oxygen vacancy", "method": "Plane-wave PAW DFT in VASP 6.6.1, with the potentials In_d, Ga_d_GW, Zn, O and H, at 450 eV, in a periodic amorphous cell of about 72 metal atoms, made self-consistent at the one k-point (¼, ¼, ¼). Each run begins with a rough one in PBEsol, which in a charged cell gives a BRMIX warning, as it starts from neutral atoms. Every run is a single point at a structure that r²SCAN relaxed in our DFT code, in a cell that a learned potential had quenched. A defect's structure is a minimum from a search about one site. It needn't be the lowest there, nor its charge the stable one. The cell has one defect for about 100 O, and a uniform background cancels any charge. Its O are matched to the perfect film's by the least movement, which also names any vacant site, and a distance from the defect is from the nearest of that site and its H. r²SCAN and LAK are meta-GGAs, and HSE06 is a screened hybrid. A quadrupole coupling, as NMR sees it, is C_Q = eQV_zz/h, where V_zz is the largest principal value in size of the electric field gradient at the nucleus, with the atoms at rest and no spin. η is that tensor's asymmetry, from 0 to 1, and near 1 the sign of C_Q means little. Q is 2.85783 for ²H, −25.58 for ¹⁷O, 772 for ¹¹⁵In, 107 for ⁷¹Ga and 122 for ⁶⁷Zn, in mb (Pyykkö, Mol. Phys. 116, 1328, 2018), the last good to 8%. The cores are frozen, so their polarisation is left out. The atoms described are any H, any hydroxyl's O, the nearest metal to any H on metal and, where electrons are trapped, the nearby metal or pair of metals whose spheres gain most s electrons in r²SCAN. Beside an H, those must also match the metals that hold the electrons in our DFT code. If that leaves no O or no metal, the most changed one is added, which is that within 4 Å whose 1s level the defect moves most, up or down. In, Ga and Zn count as bonded to O within 2.65, 2.35 and 2.5 Å, and to H within 2.45, 2.2 and 2.25, and H to O within 1.3.", "film's_making": "The film is modelled by 8 cubic, periodic and stoichiometric cells of 174 atoms, with no surface and no hydrogen of their own. A learned potential cooled each from a melt, at 10 K/ps from 1,900 to 700 K, at no pressure. r²SCAN relaxed the cells to zero pressure, though a cube keeps a shear stress of about 1 GPa, and aged them: it put a vacancy (neutral, and +2) or a proton at each O, or a hydride beside each metal atom, relaxed, undid that and relaxed again, and kept any form that was over 0.04 eV lower with no O–O or metal–metal bond. A wider search can still find lower ones. A sputtered or ALD film isn't made so, and its structure may differ.", "known_errors": "Against PySCF's r²SCAN with all electrons in 11 small molecules, the gradients at In, Ga and Zn were on average 10 to 12% too small with the usual potentials, and 2 to 4% with semicore ones, which free the next s and p shells. With either they were about 4% too small at O, and 3% too large at H. In four cells of amorphous InGaZnO₄, semicore potentials raised In's by 10%, Ga's by 9% and Zn's by 4%. No value here is corrected for that. In five defects' cells with the usual potentials, a cutoff of 600 eV or four k-points moved an element's in r²SCAN by under 1% on average. No larger cell was tried, and no second code has repeated a film.", "lab_check": "Against seven measured couplings of Zn, Ga and O in crystalline oxides and hydroxides, r²SCAN's median miss was 20%, which misses our bar of 15%, LAK's 20% and HSE06's 18%. r²SCAN's were 20 to 26% too small at three Ga, 43% at the one Zn, and up to 17% too large at three O. With semicore potentials, which we tried afterwards, its median miss was 18%. We found none at In or H, or in a film.", "series": "Quadrupole couplings: single H atoms in oxygen vacancies in amorphous In–Ga–Zn oxide (In:Ga:Zn = 1:4:1)", "cell": {"name": "cell 2, site 75", "atoms_with_no_defect": "In12 Ga48 Zn12 O102", "side_Å": 12.82, "film's_density_g/cm³": 5.53}, "charge": "+1", "hydrogen_is": "H on metal", "metals_about_the_vacant_site_in_the_perfect_film": "InGa2", "atoms_within_4_Å_of_the_defect_or_described_below,_by_their_numbers_in_this_cell,_xyz_in_Å": "the vacant site: -0.33 0.29 -0.70; H 173: 0.00 0.00 0.00; Ga 27: -1.63 -0.50 -0.03; Ga 46: 1.33 -0.59 -0.89; O 101: -2.15 0.03 -1.74; In 11: -0.42 1.62 -2.51; O 146: 1.26 0.32 -2.50; O 114: 0.68 2.63 -1.08; O 88: -1.49 -2.16 0.60; O 126: 2.65 0.56 -0.30; O 148: 0.80 -2.29 -1.31; O 112: -2.71 0.72 0.75; O 143: 0.94 0.21 2.97; O 119: 1.54 -2.62 1.10; Ga 37: -0.05 -3.34 0.27; Zn 65: 0.97 -1.77 2.71; Ga 55: 2.45 2.14 -1.39; In 6: -3.39 1.82 -0.91; O 124: -2.26 2.79 -2.38; Ga 54: -2.55 -0.54 -3.48; O 98: -1.62 0.92 -4.23; O 96: -1.67 3.43 1.23; In 9: 0.09 4.11 0.27", "nuclei": [{"nucleus": "²H of atom 173", "is": "an H on metal", "neighbours_(and_how_many_O_each_metal_has)": "Ga at 1.70 Å (3 O), Ga at 1.70 Å (3 O); nearest O at 2.69 and 2.73 Å", "C_Q_MHz": {"r²SCAN": 0.076, "LAK": 0.079, "HSE06": 0.079}, "η": {"r²SCAN": 0.2, "LAK": 0.19, "HSE06": 0.2}}, {"nucleus": "¹⁷O of atom 101", "is": "the most changed O within 4 Å", "neighbours_(and_how_many_O_each_metal_has)": "Ga at 1.86 Å (3 O), Ga at 1.87 Å (4 O), In at 2.33 Å (5 O), In at 2.47 Å (6 O)", "from_the_defect_Å": 2.11, "in_the_perfect_film": "Ga at 1.81 Å (4 O), Ga at 1.87 Å (4 O), In at 2.22 Å (5 O)", "moved_from_there_Å": 0.88, "in_the_perfect_film_in_r²SCAN": {"C_Q_MHz": 4.54, "η": 0.83}, "C_Q_MHz": {"r²SCAN": -3.81, "LAK": -3.54, "HSE06": -3.94}, "η": {"r²SCAN": 0.35, "LAK": 0.36, "HSE06": 0.35}}, {"nucleus": "⁷¹Ga of atom 46", "is": "the nearest metal to an H on metal", "neighbours": "O at 1.83, 1.85 and 1.86 Å; H at 1.70 Å; nearest metal Ga at 2.99 Å", "from_the_defect_Å": 1.7, "in_the_perfect_film": "O at 1.84, 1.84, 1.86 and 1.89 Å; nearest metal Ga at 2.92 Å", "moved_from_there_Å": 0.15, "in_the_perfect_film_in_r²SCAN": {"C_Q_MHz": -17.6, "η": 0.84}, "C_Q_MHz": {"r²SCAN": -25.8, "LAK": -25.8, "HSE06": -27.3}, "η": {"r²SCAN": 0.7, "LAK": 0.69, "HSE06": 0.69}}], "other_atoms_within_4_Å": {"columns": "the atom (and its neighbours), its distance from the defect in Å, C_Q in MHz in the perfect film in r²SCAN, the same here in r²SCAN, LAK and HSE06, and η here in r²SCAN", "rows": ["Ga 27 (3 O and 1 H, was 4 O) 1.66 -15.3 -26.7 -26.7 -28.1 0.64", "In 11 (6 O) 2.25 154 171 171 -182 0.99", "O 146 (In2Ga, was In2Ga2) 2.41 2.04 4.56 4.31 4.76 0.35", "O 114 (In2Ga) 2.58 4.46 5.27 4.81 5.54 0.14", "O 88 (InGa2) 2.69 5.00 4.82 4.43 5.05 0.58", "O 126 (Ga3) 2.73 5.55 5.99 5.62 6.21 0.39", "O 148 (Ga3) 2.76 5.99 5.76 5.41 5.95 0.31", "O 112 (In2Ga) 2.82 5.28 4.91 4.44 5.21 0.49", "O 143 (Ga2Zn) 3.13 3.95 -3.84 -3.62 -3.98 0.98", "O 119 (Ga2Zn) 3.23 6.19 5.45 5.24 5.54 0.39", "Ga 37 (5 O) 3.36 -14.4 -13.2 -13.3 -13.8 0.39", "Zn 65 (4 O) 3.38 25.2 24.3 24.8 24.7 0.82", "Ga 55 (4 O, was 5 O) 3.41 11.8 15.4 15.5 16.0 0.22", "In 6 (5 O) 3.42 -202 256 251 269 0.74", "O 124 (In2GaZn) 3.58 -3.52 -3.61 -3.46 -3.79 0.70", "Ga 54 (4 O) 3.65 13.4 13.1 13.1 13.6 0.75", "O 98 (In2Ga2) 3.81 1.68 2.16 2.14 2.15 0.61", "O 96 (In2Ga) 3.92 4.70 4.48 4.13 4.79 0.76", "In 9 (6 O) 3.96 -147 -129 -129 -137 0.39"]}, "run_times": ["r²SCAN ground state, with core levels and field gradients, in VASP, 2 runs (174 atoms): 486 to 726 s each on 16 vCPUs (AMD EPYC).", "LAK ground state, with core levels and field gradients, in VASP (174 atoms): 1,354 s on 16 vCPUs (AMD EPYC).", "HSE06 ground state, with core levels and field gradients, in VASP (174 atoms): 3,024 s on 16 vCPUs (Intel Xeon)."]}